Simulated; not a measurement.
{"property": "binding of a point defect to a dislocation", "host": "SiC", "host_structure": "4H", "dislocation": "basal 30° Shockley partial", "burgers_vector": "1/3⟨1-100⟩, 1.78 Å long", "line": "⟨11-20⟩", "glide_plane": "(0001)", "core": "Si core", "form": "glide set, with its core atoms paired along the line", "defect": "Sc in place of Si", "series": ["Substitutes for Si, and its vacancy, at the basal 30° Shockley partial (Si core) in 4H-SiC, by defect", "Sc in place of Si at the dislocations of 4H-SiC, by dislocation"], "definition": "The defect's energy in the perfect crystal less that at its best place found at the core, each over the same cell without it, so that a positive value means attraction. The defect is defined by the atoms added and removed, and may take any shape. The main value has the Fermi level at the middle of each method's own gap, and on each side the charge that HSE06 makes stable there, among those found. The cores' own bands keep their filling.", "cell": "A periodic cell of 896 atoms, 12.3 Å long along the line, has two straight dislocations of opposite sign, joined by a ribbon of single Shockley stacking fault. Each lies 17 Å from the nearest other, and the cell was strained to cancel its mean stress, except along the line. The two cores are chemically unlike. One dislocation takes the defect.", "method": "Plane-wave PAW DFT in our DFT code, at 0 K, with no vibrations or spin–orbit coupling. Every run has a cutoff of 330 eV (the middle of its fade, and below the program's default for many elements) and Gaussian smearing of 0.01 eV. r²SCAN relaxed the structures, at its own lattice. The values in HSE06 and a dielectric-dependent r²SCAN hybrid (15.1% exact exchange, which is 1/ε∞ in r²SCAN) are single points on those. Each supercell's energy follows our DFT code's search for lower electronic states, magnetic ones included. The reference is a perfect supercell of 896 atoms with the same length along the line. Forces are under 0.02 eV/Å, at the k-point (¼, ¼, ¼). Charged cells have Kumagai and Oba's correction, with r²SCAN's static permittivity (a mean of 10.0), and the two cells are aligned by the potential at the atoms farthest from the cores. A charge counts only where our own test finds its carriers bound to the defect, and not spread through the cell or along a core. A carrier that only a hybrid's own relaxation would trap is missed.", "search": "At the core the learned potential PET-MAD made 62 relaxations, from unlike sites and from random leaps. At each charge of the main search another learned potential relaxed 41 starts. DFT relaxed 23 structures: the lowest of those and some sites picked for their strain or bonding, and at other charges its own lowest and some with a bond opened. The perfect crystal was searched likewise, with 6 in DFT.", "known_errors": "This kind of calculation missed its small check against measurements. In Si, r²SCAN binds neutral O 44% and neutral B 90% more strongly than measured, and neutral Au 53% more weakly, though measurements average over sites. A weaker check of sites, mostly against images of nitride alloys, passed with 9 of 10: in eight cases in GaN, AlN and diamond (four from one experiment) r²SCAN puts the solute on the observed side of the core, as its size alone would, and in GaN it picks the dislocation that gathers more Al, but not the one that gathers more Mg. Binding energies in other hosts, and the charge levels, are unchecked. In 15 repeats, a cell with 1.8 times the atoms changed r²SCAN's binding by 0.025 eV (3%) on average, and by up to 0.08 eV (20%) for a charged dopant in GaAs. In 5, a longer line changed it by 0.016 eV (1%) on average. In 29 random cases, two searches from different seeds, one twice as wide and neither with exchanges of atoms, gave main values within 0.05 eV in 25. For a vacancy and an interstitial in SiC they differed by 0.6 and 0.7 eV (19 and 66%). In 6 cases the energy at some charge differed by over 0.1 eV, so the other charges and the levels are less sure. On 67 bindings in 14 semiconductors, r²SCAN in VASP differed by 0.024 eV (2%) on average, and at most by 0.18 eV (43%), for Cu in InP. That leaves out five in which VASP ended in another spin state, and those in which it gave no value. In 58 tests of r²SCAN, PBEsol and RPBE on small cells, these settings gave forces within 0.5% of those at 600 eV with the default cores.", "charge": {"at_the_core": -1, "in_the_perfect_crystal": -1}, "binding_energy_eV": {"r²SCAN": 1.03, "HSE06": 1.04, "dielectric-dependent r²SCAN hybrid": 1.07}, "agreement": "All find attraction. They span 0.04 eV, or 4% of their mean size.", "by_charge": {"+3": {"r²SCAN at the core": "4 C + 1 Si at 2.06–2.57 Å, 0.0 μB, but not stable while the clean core is neutral, so the core itself may hold these carriers", "r²SCAN in the perfect crystal": "not calculated"}, "+2": {"r²SCAN at the core": "4 C at 2.07–2.35 Å, 1.0 μB, but not stable while the clean core is neutral, so the core itself may hold these carriers", "r²SCAN in the perfect crystal": "not calculated"}, "+1": {"r²SCAN at the core": "4 C + 1 Si at 2.07–2.56 Å, 0.0 μB", "r²SCAN in the perfect crystal": "leaves holes in a band"}, "0": {"r²SCAN at the core": "4 C at 2.12–2.18 Å, 1.0 μB", "r²SCAN in the perfect crystal": "4 C at 2.10–2.15 Å, 1.0 μB", "binding_eV": {"r²SCAN": 1.47}}, "−1": {"r²SCAN at the core": "4 C at 2.14–2.17 Å, 0.0 μB", "r²SCAN in the perfect crystal": "4 C at 2.11–2.14 Å, 0.0 μB", "binding_eV": {"r²SCAN": 1.03, "HSE06": 1.04}}}, "charge_levels": {"about": "Transitions between the charges that count, in eV above the perfect crystal's valence edge, so with no shallow, hydrogen-like ones. HSE06 has only the charges that r²SCAN makes stable in or near its gap, at the core or in the crystal. The core's are given only within the window in which the clean core stays neutral, as judged by the clean array's bands and by opening a bond to trap two carriers.", "r²SCAN": {"crystal's_gap": 2.61, "in_the_perfect_crystal": {"0/−1": 0.23}, "window": [0.44, 2.44], "at_the_core": {"+1/−1": 1.0}, "binding_eV_with_the_Fermi_level_at_the_window's_ends": [2.14, 1.03]}, "HSE06": {"crystal's_gap": 3.14, "in_the_perfect_crystal": {"0/−1": 0.38}, "window": [0.72, 2.96], "at_the_core": {"+1/−1": 1.36}, "binding_eV_with_the_Fermi_level_at_the_window's_ends": [2.31, 1.04]}}, "by_place": {"about": "r²SCAN's binding at each unlike place that it relaxed, with the charge −1 there and in the perfect crystal. The crystal has hexagonal and cubic sites, and the reference is the lower, so a place of the other sort includes their difference.", "columns": ["x from the core's middle (Å)", "y", "the clean site's volume (% over the crystal's)", "nearest atoms", "binding (eV)"], "rows": [[1.4, -2.3, 4.3, "4 C at 2.14–2.17 Å", 1.03], [1.4, -2.4, 3.8, "4 C at 2.13–2.17 Å", 0.97], [-1.3, -2.2, 3.3, "4 C at 2.12–2.18 Å", 0.96], [11.6, 7.7, -0.7, "4 C at 2.11–2.14 Å", 0.1, "between the dislocations"], [0.9, 2.8, -4.7, "4 C at 2.10–2.11 Å", -0.33], [0.2, 0.4, 11.6, "3 C at 2.07–2.10 Å", -0.74], [0.2, 0.4, 11.6, "4 C + 1 Si at 2.08–2.55 Å", -0.97]]}, "structures_in_r²SCAN": {"about": "Of the main states. Atoms are given in Å from the guest, with z along the line, and at the core y normal to (0001). The crystal's nearest neighbours are 1.89 Å apart. A Löwdin charge depends on its basis, and suits only a comparison of the two places.", "clean_core": {"period_ang": 6.16, "in_6.16_ang_of_line": {"rings_of_3_4_5_or_7_atoms": {"5": 3}, "atoms_without_their_four_usual_neighbours": {"Si bonded to 3 C and 1 Si": 2}}, "shortest_and_longest_bonds_ang": {"Si–C": [1.83, 1.99], "Si–Si": [2.36, 2.36]}, "least_and_greatest_bond_angle_deg": [91, 124]}, "at_the_core": {"ang_from_the_core's_middle": 2.7, "side": "away from the extra half-plane (stretched)", "clean_site's_Voronoi_volume_percent_over_the_crystal's": 4.3, "clean_site's_neighbours": {"C": 4}, "electron's_potential_energy_at_the_clean_site_over_the_far_atoms'_eV": -0.22, "nearest_atoms": "4 C at 2.14–2.17 Å", "ang_off_its_site": 0.12, "host_atoms_that_moved_over_0.3_bonds": 0, "Lowdin_charge_e": 1.09, "moment_added_to_the_cell_muB": 0.0, "charge_correction_eV": 0.06, "atoms": ["Sc 0.00 0.00 0.00", "C 1.09 -0.66 -1.72", "C 1.16 -0.63 1.69", "C 0.27 2.11 0.33", "C -2.03 -0.59 -0.47", "Si -2.79 0.08 1.03", "Si 0.99 -2.45 1.47", "C 0.02 -3.04 -0.14", "Si -1.82 -2.43 -0.32", "Si 0.17 0.08 3.06", "Si 1.17 2.59 -1.21", "Si 0.12 0.05 -3.12", "Si 0.97 -2.48 -1.67", "Si 2.81 0.03 -1.49", "C -1.71 -0.49 2.66", "Si -1.33 2.80 0.90", "Si 2.86 0.03 1.63", "C 0.33 1.93 -2.77"]}, "in_the_perfect_crystal": {"nearest_atoms": "4 C at 2.11–2.14 Å", "ang_off_its_site": 0.08, "host_atoms_that_moved_over_0.3_bonds": 0, "Lowdin_charge_e": 1.06, "moment_added_to_the_cell_muB": 0.0, "charge_correction_eV": 0.06, "atoms": ["Sc 0.00 0.00 0.00", "C 1.02 -0.63 1.74", "C 1.02 -0.63 -1.74", "C -2.02 -0.63 0.00", "C 0.01 2.14 0.00", "C 0.00 -3.03 0.00", "Si -1.82 -2.45 0.00", "Si 0.92 -2.45 1.58", "Si 0.92 -2.44 -1.58", "Si 0.02 0.07 3.10", "Si 0.02 0.07 -3.10", "Si -2.70 0.07 1.54", "Si -2.70 0.07 -1.54", "Si 2.70 0.07 1.57", "Si 2.70 0.07 -1.57", "Si -0.88 2.62 1.53", "Si -0.88 2.62 -1.53", "Si 1.78 2.62 0.00"]}}, "run_times": ["r²SCAN relaxation of the host alone in the dipole's cell, with a search for lower electronic states, in our DFT code (896 atoms): 552 s on 32 vCPUs (AMD EPYC).", "a search of a defect's sites and shapes, with the learned potential PET-MAD, 2 runs (896 atoms): 211 to 218 s each on 16 vCPUs (Intel Xeon).", "r²SCAN relaxation of the defect in the dipole's cell, with a search for lower electronic states, in our DFT code, 23 runs (896 atoms): 39 to 108 s each on one H100.", "relaxations with a learned potential, and not DFT, 8 runs (896 atoms): 9 to 20 s each on one shared H100.", "r²SCAN relaxation of the host after the guest has left, in the dipole's cell, with a search for lower electronic states, in our DFT code, 6 runs (896 atoms): 31 to 45 s each on one H100.", "HSE06 single point of the defect in the dipole's cell, with a search for lower electronic states, in our DFT code, 4 runs (896 atoms): 64 to 98 s each on one H100.", "HSE06 single point of the host alone in the dipole's cell, with a search for lower electronic states, in our DFT code (896 atoms): 57 s on one H200.", "r²SCAN relaxation of carriers that the clean core traps, in the dipole's cell, with a search for lower electronic states, in our DFT code, 2 runs (896 atoms): 548 to 551 s each on 32 vCPUs (AMD EPYC).", "HSE06 single point of carriers that the clean core traps, in the dipole's cell, with a search for lower electronic states, in our DFT code (896 atoms): 56 s on one H200.", "dielectric-dependent r²SCAN hybrid single point of the defect in the dipole's cell, with a search for lower electronic states, in our DFT code (896 atoms): 89 s on one H100.", "dielectric-dependent r²SCAN hybrid single point of the host alone in the dipole's cell, with a search for lower electronic states, in our DFT code (896 atoms): 78 s on one H200.", "r²SCAN relaxation of the host alone in the perfect supercell, with a search for lower electronic states, in our DFT code (896 atoms): 455 s on 32 vCPUs (AMD EPYC).", "r²SCAN relaxation of the defect in the perfect supercell, with a search for lower electronic states, in our DFT code, 6 runs (896 atoms): 39 to 227 s each on one H100.", "HSE06 single point of the defect in the perfect supercell, with a search for lower electronic states, in our DFT code, 2 runs (896 atoms): 65 to 111 s each on one H100.", "HSE06 single point of the host alone in the perfect supercell, with a search for lower electronic states, in our DFT code (896 atoms): 61 s on one H200.", "dielectric-dependent r²SCAN hybrid single point of the defect in the perfect supercell, with a search for lower electronic states, in our DFT code (896 atoms): 91 s on one H100.", "dielectric-dependent r²SCAN hybrid single point of the host alone in the perfect supercell, with a search for lower electronic states, in our DFT code (896 atoms): 88 s on one H100."]}